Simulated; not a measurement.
{"formula": "Zr6Co23", "space_group": "Fm-3m", "property": "phonon spectrum", "method": {"name": "harmonic phonons by finite displacements in r²SCAN", "program": "The DFT code for the forces and phonopy 4.13 for the interpolation, with our own scripts for the force constants and sums", "known_error": "In our tests on crystals that r²SCAN makes magnetic metals, the highest optical frequency at Γ, without any longitudinal shift, was typically 4% from the measured one and at worst 19% (12 crystals), but it gave a stable ferromagnet (hcp Co) a large imaginary mode in two programs."}, "notes": ["The force constants are from frozen waves at 3 distinct wavevectors, on a superlattice that is at least 16 Å across.", "The electrons are smeared by 0.15 eV, which weakens any anomaly that comes from the Fermi surface.", "The sums over the modes are given whether or not the crystal survives to each temperature, and leave out anharmonicity, thermal expansion, the electrons' part and the spins' part.", "The k-points can move a metal's low modes far: in our tests a denser mesh raised one by half in one metal, and made a large imaginary one real in another.", "An instability that the Fermi surface causes between the calculated wavevectors could be missed, as could a weak one to a uniform strain.", "The Debye temperature is that of a Debye spectrum with the same mean frequency, and can lie far from the usual one, which rests on the sound waves.", "The dispersion's lines are in the reciprocal axes of the conventional cell, and run from Γ up to the wave that doubles the primitive cell. A point with * is interpolated, which is least sure for the lowest branches, and can make a real mode imaginary.", "The remaining notes are on the crystal's structure and ground state.", "r²SCAN can give a metal moments that are too large, or that the real one lacks, and can choose the wrong order."], "structure": {"cell": {"a": 11.482}, "sites": [["Zr", "24e", 0.2884, 0, 0], ["Co", "4a", 0, 0, 0], ["Co", "24d", 0, 0.25, 0.25], ["Co", "32f", 0.1221, 0.1221, 0.1221], ["Co", "32f", 0.3259, 0.3259, 0.3259]], "relaxed_in": "r²SCAN", "starting_structure": "a measured one from the Crystallography Open Database"}, "values": {"has_imaginary_modes": false, "highest_frequency_cm-1": 319, "optical_frequencies_at_gamma_cm-1": [100, 100, 125, 125, 125, 125, 125, 125, 136, 136, 136, 136, 136, 136, 154, 154, 154, 155, 155, 155, 159, 159, 159, 161, 161, 161, 169, 169, 169, 172, 172, 175, 175, 175, 178, 178, 178, 188, 188, 188, 201, 201, 201, 203, 203, 204, 208, 208, 208, 210, 210, 210, 227, 227, 227, 227, 227, 227, 229, 229, 229, 238, 238, 238, 244, 257, 257, 257, 259, 259, 259, 274, 274, 279, 283, 294, 294, 294, 297, 316, 316, 316, 317, 317], "frequencies_at_zone_boundary_cm-1": {"L": [70, 70, 76, 76, 115, 115, 115, 121, 121, 123, 123, 127, 127, 136, 141, 144, 145, 145, 148, 148, 153, 153, 153, 154, 157, 160, 160, 161, 162, 162, 167, 167, 171, 171, 176, 179, 180, 180, 184, 184, 187, 191, 193, 193, 195, 195, 203, 203, 208, 208, 208, 213, 214, 214, 214, 217, 220, 220, 220, 229, 229, 229, 229, 229, 242, 245, 245, 249, 250, 250, 250, 252, 252, 263, 271, 283, 283, 286, 286, 286, 288, 311, 313, 317, 317, 318, 318], "X": [87, 87, 90, 94, 94, 113, 115, 115, 118, 118, 121, 123, 124, 124, 128, 141, 145, 147, 147, 148, 150, 150, 156, 156, 161, 161, 162, 164, 168, 169, 173, 174, 174, 174, 174, 181, 182, 185, 187, 187, 189, 192, 192, 192, 192, 193, 195, 195, 198, 199, 200, 211, 211, 213, 215, 223, 223, 226, 228, 229, 231, 233, 234, 234, 235, 244, 244, 246, 246, 248, 248, 253, 253, 255, 258, 274, 283, 288, 296, 297, 297, 308, 314, 315, 315, 317, 319]}, "dispersion_cm-1": {"(ζ, 0, 0)": {"ζ = 0": [0, 0, 0, 100, 100, 125, 125, 125, 125, 125, 125, 136, 136, 136, 136, 136, 136, 154, 154, 154, 155, 155, 155, 159, 159, 159, 161, 161, 161, 169, 169, 169, 172, 172, 175, 175, 175, 178, 178, 178, 188, 188, 188, 201, 201, 201, 203, 203, 204, 208, 208, 208, 210, 210, 210, 227, 227, 227, 227, 227, 227, 229, 229, 229, 238, 238, 238, 244, 257, 257, 257, 259, 259, 259, 274, 274, 279, 283, 294, 294, 294, 297, 316, 316, 316, 317, 317], "ζ = 1/2*": [49, 49, 78, 94, 105, 111, 111, 120, 120, 121, 124, 129, 137, 137, 137, 140, 140, 146, 146, 153, 154, 154, 157, 157, 158, 158, 159, 162, 168, 170, 171, 171, 173, 174, 174, 177, 179, 180, 183, 183, 188, 188, 189, 197, 197, 197, 200, 203, 203, 203, 209, 210, 213, 214, 214, 219, 219, 219, 227, 228, 230, 233, 233, 239, 239, 241, 242, 242, 252, 252, 256, 257, 257, 257, 265, 274, 282, 284, 293, 295, 295, 302, 316, 316, 316, 317, 318], "ζ = 1": [87, 87, 90, 94, 94, 113, 115, 115, 118, 118, 121, 123, 124, 124, 128, 141, 145, 147, 147, 148, 150, 150, 156, 156, 161, 161, 162, 164, 168, 169, 173, 174, 174, 174, 174, 181, 182, 185, 187, 187, 189, 192, 192, 192, 192, 193, 195, 195, 198, 199, 200, 211, 211, 213, 215, 223, 223, 226, 228, 229, 231, 233, 234, 234, 235, 244, 244, 246, 246, 248, 248, 253, 253, 255, 258, 274, 283, 288, 296, 297, 297, 308, 314, 315, 315, 317, 319]}, "(ζ, ζ, 0)": {"ζ = 0": [0, 0, 0, 100, 100, 125, 125, 125, 125, 125, 125, 136, 136, 136, 136, 136, 136, 154, 154, 154, 155, 155, 155, 159, 159, 159, 161, 161, 161, 169, 169, 169, 172, 172, 175, 175, 175, 178, 178, 178, 188, 188, 188, 201, 201, 201, 203, 203, 204, 208, 208, 208, 210, 210, 210, 227, 227, 227, 227, 227, 227, 229, 229, 229, 238, 238, 238, 244, 257, 257, 257, 259, 259, 259, 274, 274, 279, 283, 294, 294, 294, 297, 316, 316, 316, 317, 317], "ζ = 1/2*": [56, 67, 90, 100, 102, 106, 111, 116, 118, 123, 125, 126, 135, 136, 136, 141, 143, 144, 147, 150, 152, 152, 153, 156, 157, 160, 164, 164, 165, 166, 168, 169, 173, 175, 177, 177, 178, 181, 185, 185, 185, 191, 191, 193, 194, 196, 200, 201, 201, 208, 208, 211, 213, 213, 214, 216, 221, 223, 225, 225, 228, 232, 234, 234, 241, 243, 243, 245, 249, 250, 252, 253, 254, 258, 269, 281, 283, 284, 287, 290, 296, 308, 315, 315, 316, 318, 318], "ζ = 1": [87, 87, 90, 94, 94, 113, 115, 115, 118, 118, 121, 123, 124, 124, 128, 141, 145, 147, 147, 148, 150, 150, 156, 156, 161, 161, 162, 164, 168, 169, 173, 174, 174, 174, 174, 181, 182, 185, 187, 187, 189, 192, 192, 192, 192, 193, 195, 195, 198, 199, 200, 211, 211, 213, 215, 223, 223, 226, 228, 229, 231, 233, 234, 234, 235, 244, 244, 246, 246, 248, 248, 253, 253, 255, 258, 274, 283, 288, 296, 297, 297, 308, 314, 315, 315, 317, 319]}, "(ζ, ζ, ζ)": {"ζ = 0": [0, 0, 0, 100, 100, 125, 125, 125, 125, 125, 125, 136, 136, 136, 136, 136, 136, 154, 154, 154, 155, 155, 155, 159, 159, 159, 161, 161, 161, 169, 169, 169, 172, 172, 175, 175, 175, 178, 178, 178, 188, 188, 188, 201, 201, 201, 203, 203, 204, 208, 208, 208, 210, 210, 210, 227, 227, 227, 227, 227, 227, 229, 229, 229, 238, 238, 238, 244, 257, 257, 257, 259, 259, 259, 274, 274, 279, 283, 294, 294, 294, 297, 316, 316, 316, 317, 317], "ζ = 1/4*": [38, 38, 74, 97, 97, 114, 114, 118, 124, 124, 126, 131, 131, 133, 143, 143, 146, 151, 152, 152, 153, 153, 154, 154, 157, 157, 160, 164, 164, 168, 168, 168, 174, 174, 174, 177, 177, 179, 179, 184, 184, 189, 189, 192, 200, 200, 204, 204, 205, 205, 205, 211, 213, 213, 215, 217, 222, 222, 229, 229, 229, 230, 230, 231, 239, 241, 241, 249, 252, 252, 255, 257, 257, 257, 275, 278, 278, 281, 291, 291, 294, 304, 316, 317, 317, 317, 317], "ζ = 1/2": [70, 70, 76, 76, 115, 115, 115, 121, 121, 123, 123, 127, 127, 136, 141, 144, 145, 145, 148, 148, 153, 153, 153, 154, 157, 160, 160, 161, 162, 162, 167, 167, 171, 171, 176, 179, 180, 180, 184, 184, 187, 191, 193, 193, 195, 195, 203, 203, 208, 208, 208, 213, 214, 214, 214, 217, 220, 220, 220, 229, 229, 229, 229, 229, 242, 245, 245, 249, 250, 250, 250, 252, 252, 263, 271, 283, 283, 286, 286, 286, 288, 311, 313, 317, 317, 318, 318]}}, "density_of_states": {"bin_width_cm-1": 20, "percent_of_modes": [0, 0, 1, 1, 3, 5, 8, 12, 13, 12, 11, 9, 11, 2, 6, 7]}, "mean_frequency_cm-1": 197, "mean_frequency_by_element_cm-1": {"Zr": 150, "Co": 210}, "debye_temperature_of_the_mean_frequency_K": 378, "widest_gap_cm-1": 0, "zero_point_energy_meV_per_atom": 36.7, "vibrational_free_energy_meV_per_atom": {"50 K": 36, "100 K": 34, "200 K": 20, "298 K": -5, "600 K": -123, "1000 K": -339}, "vibrational_entropy_J_per_K_mol_atoms": {"50 K": 1.5, "100 K": 7.5, "200 K": 19.7, "298 K": 28.6, "600 K": 45.3, "1000 K": 57.8}, "isochoric_heat_capacity_J_per_K_mol_atoms": {"50 K": 4.3, "100 K": 13.5, "200 K": 21.0, "298 K": 23.0, "600 K": 24.4, "1000 K": 24.8}, "isochoric_specific_heat_at_298_K_J_per_g_K": 0.351, "mean_on_site_force_constant_N_per_m": {"Zr": 131, "Co": 165}, "rms_displacement_along_one_axis_at_298_K_Å": {"Zr": 0.071, "Co": 0.067}, "rms_displacement_along_one_axis_at_0_K_Å": {"Zr": 0.037, "Co": 0.039}}, "ground_state": {"method": "r²SCAN", "program": "dft", "energy_above_hull_meV_per_atom": 0, "magnetic_order": "ferromagnetic"}, "notes_on_the_results": {"notes": ["The zone's boundary is listed only where a wave doubles the cell. The softest mode there has 52% of its kinetic energy on Co and 48% on Zr, and moves the atoms mostly across the wavevector.", "The spectrum has no gap wider than 6 cm⁻¹.", "The forces are those of its calculated ferromagnetic order at 0 K."]}, "run_times": {"this_property": ["r²SCAN single point, 28 runs (spin-polarised): from 56 s (29 atoms, 6×6×6 k-mesh) to 38 min (58 atoms, 108 k-points) on 16 vCPUs, summing to 8.4 h.", "phonopy, phonon spectrum and thermal properties from given force constants (29 atoms): 3 s on 4 vCPUs (AMD EPYC).", "phonopy, phonon density of states from given force constants (29 atoms): 2 s on 4 vCPUs (AMD EPYC).", "phonopy, phonon dispersion from given force constants (29 atoms): 2 s on 4 vCPUs (AMD EPYC).", "Together these used 135 vCPU-hours."]}}